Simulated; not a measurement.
{"property": "migration barrier of a dopant or an impurity", "host": "YF3", "host_structure": "orthorhombic", "guest": "Na", "defect": "interstitial Na", "charge": 1, "unpaired_electrons": 0, "choice_of_charge": "Only this charge was tried. It needn't be the stable one at a given Fermi level.", "definition": "The highest point of the lowest path that was found on which the guest can travel without end in at least one direction, counted from the defect's lowest form (a form is a relaxed local minimum), at a fixed charge and spin. As for diffusion in equilibrium, the path needn't pass through that form, though a guest that starts there has to get out of it first. The guest may take a host atom's site while that atom stays beside it (within 3.3 Å for the lowest form, unless the path has a lower one, and about 4.6 Å on the way, or 0.3 Å more in the larger cell). It leaves out the energy to form the defect, and any trapping at others.", "method": "Plane-wave PAW DFT in our DFT code, on the host's r²SCAN lattice, with the supercell fixed and all atoms free. Forms were relaxed from many starts and joined by climbing-image elastic bands, in r²SCAN at 420 eV, in 64 sites with one mean-value k-point. The search then went on from its low forms and hops in 256 sites with the Γ point. In all it took 63 relaxations and 23 bands in r²SCAN. r²SCAN's barrier is from single points on the deciding structures, at 520 eV with one mean-value k-point. HSE06's adds to each of those the change from r²SCAN to HSE06 in the 64-site cell, where both relaxed the forms and the bands. HSE06 had no search of its own. The barrier has no spin polarisation. Single points at 420 eV, with the searches' k-points, then tested the lowest form and the highest saddle against r²SCAN's triplet and, if that lay under 2.5 eV above, against a start with opposite spins. Warnings about magnetism can come from those. A charged cell has a uniform background, and no correction, which would nearly cancel in a barrier. There is no zero-point, thermal, spin–orbit or added dispersion term.", "known_errors": "Against measured barriers of interstitials, r²SCAN missed 13 in covalent semiconductors, mostly silicon, by 0.11 eV on average (at worst 0.75 too low); 5 of H, Li and He in TiO₂, SnO₂ and In₂O₃ by 0.42 eV on average (at worst 1.15 too low); and 10 loosely measured ones, most in nitrides, by 0.43 eV on average (at worst 1.15 too low). HSE06 did about as well. None was of a halogen or in HfO₂, ZrO₂ or Al₂O₃, and a measured barrier can include trapping or be along a harder direction. The search can miss a lower form or path. A second one, with other random starts and twice the effort, moved 3 of 97 barriers by over 0.1 eV. VASP, on the same structures, came within 0.02 eV of 18 r²SCAN barriers of closed-shell defects in hosts with a gap, on average, and 0.11 at worst.", "migration_barrier_eV": {"r2SCAN": 1.22, "HSE06": 1.18}, "r2SCAN_barrier_is_for_travel": "along [0 1 0]", "directions": {"about": "These are r²SCAN's as relaxed, and those by extent count from form A. Directions and planes are in the conventional cell, and stand for their equivalents, which together may span more dimensions than one path does. All but the lowest had a lighter search, and so are upper bounds.", "r2SCAN_barriers_by_extent_of_travel_eV": {"along [0 1 0]": 1.22, "in all three dimensions": 1.84}}, "path": {"about": "Structures and energies here are r²SCAN's as relaxed, before the final single points, and energies count from form A. A letter stands for all of a form's copies by symmetry, and a hop may be taken either way. Up to five of the lowest forms are listed, with those on the path. Other atoms than those named may lie well off their sites.", "forms": {"A": {"r2SCAN_energy_eV": 0.0, "is": "Na between the sites. Nearest to the guest are 6 F at 2.01 to 2.15 Å."}}, "hops": [{"hop": 1, "between": ["A", "A"], "largest_moves": "Na by 3.4 Å", "r2SCAN_energies_along_it_eV": [0.0, 0.23, 0.73, 1.13, 1.22, 1.16, 0.96, 0.49, 0.14, 0.0], "is_the_highest": true}], "a_sequence_of_hops_that_repeats": [1], "at_the_highest_saddle": "Nearest to the guest are 6 F at 1.94 to 2.36 Å."}, "r2SCAN_as_relaxed_by_sites_in_the_supercell_eV": {"64": 1.31, "256": 1.22, "64, for the larger cell's form and saddle": 1.31}, "structures": {"about": "The cells are the host's r²SCAN ones. The atoms are those within 4.5 Å of the guest, in Å from it, as r²SCAN relaxed them. The saddle needn't lie beside the lowest form.", "space_group": "Pnma (62)", "conventional_cell_ang": [[6.374, 0.0, 0.0], [0.0, 6.862, 0.0], [0.0, 0.0, 4.377]], "supercell_ang": [[12.748, 0.0, -8.754], [-12.748, 0.0, -8.754], [0.0, 13.723, 8.754]], "lowest_form": ["Na 0.00 0.00 0.00", "F -0.28 -1.91 -0.56", "F 0.28 1.91 0.56", "F 1.01 0.51 -1.71", "F -1.01 -0.50 1.71", "F -2.03 0.44 -0.55", "F 2.03 -0.43 0.55", "Y 0.92 -1.80 2.17", "Y -0.93 1.81 -2.17", "F 1.05 0.43 2.76", "F -1.05 -0.42 -2.76", "Y -2.40 -1.82 0.32", "Y 2.40 1.83 -0.32", "Y 0.82 -1.78 -2.58", "Y -0.82 1.78 2.58", "F -0.99 -3.01 1.69", "F 0.98 3.02 -1.69", "F 2.09 -2.98 0.58", "F -2.09 2.99 -0.58", "F 2.98 -1.71 -1.80", "F -2.98 1.71 1.80", "F -3.32 -1.72 -1.78", "F 3.32 1.72 1.77", "F -4.19 -0.44 0.54", "F 4.19 0.44 -0.54", "F -1.08 -3.04 -2.78", "F 1.08 3.04 2.78", "Y 3.99 -1.71 0.25", "Y -3.99 1.71 -0.26", "F 1.06 -3.88 -1.70", "F -1.07 3.88 1.70", "F 3.10 -1.71 2.59", "F -3.10 1.71 -2.59", "F -2.13 0.43 3.87", "F 2.13 -0.42 -3.87", "F -0.15 -1.74 4.09", "F 0.15 1.74 -4.09", "F -2.16 -3.90 -0.52", "F 2.16 3.90 0.51"], "highest_saddle": ["Na 0.00 0.00 0.00", "F -1.81 0.00 0.70", "F 1.10 -1.30 -1.09", "F 1.10 1.31 -1.09", "F 1.73 0.00 1.38", "F -0.12 -1.98 1.28", "F -0.12 1.98 1.28", "Y -0.43 0.00 2.56", "Y -0.05 0.00 -2.80", "F -1.88 -1.21 -1.89", "F -1.88 1.21 -1.89", "Y 2.99 0.00 -0.59", "Y -3.47 0.00 -0.64", "F -0.93 -3.43 -0.70", "F -0.93 3.44 -0.71", "Y 1.25 -3.43 -0.05", "Y 1.25 3.43 -0.05", "F 2.13 0.00 -2.98", "F -2.22 -1.37 2.66", "F -2.22 1.38 2.66", "F 3.11 -2.13 0.22", "F 3.11 2.13 0.22", "F -0.02 -2.21 -3.13", "F -0.02 2.21 -3.13", "F -3.23 -2.16 0.19", "F -3.23 2.16 0.19", "F 1.04 -1.28 3.61", "F 1.04 1.29 3.61", "Y -1.95 -3.41 1.62", "Y -1.95 3.41 1.62"]}, "warnings_in_any_run_including_those_set_aside": {"cutoff_below_recommended": "The cutoff of 420 eV is below the recommended 500 eV.", "barrier_in_doubt": "The path is highest at an end point, so it has no barrier, to the accuracy of force_tolerance.", "lost_moment": "An atom or the cell lost its initial magnetic moment."}, "run_times": ["a first look at one charge, with several r²SCAN relaxations side by side, in our DFT code (65 atoms): 97 s on 16 vCPUs (AMD EPYC).", "a stretch of the search, which is many r²SCAN relaxations and elastic bands, in our DFT code, 2 runs (65 to 257 atoms): 1,174 to 1,885 s each on 16 vCPUs (AMD EPYC).", "r²SCAN single point, in our DFT code, 2 runs (65 atoms): 15 to 26 s each on 16 vCPUs (AMD EPYC).", "r²SCAN single point, at the higher cutoff and on the finer mesh, in our DFT code, 2 runs (257 atoms): 91 to 97 s each on 16 vCPUs (AMD EPYC).", "relaxations in r²SCAN and then in HSE06, in our DFT code (65 atoms): 48 s on 16 vCPUs (AMD EPYC).", "elastic bands in r²SCAN and then in HSE06, with their ends' relaxations, in our DFT code (65 atoms): 400 s on 16 vCPUs (AMD EPYC).", "HSE06 single point, in our DFT code (65 atoms): 34 s on 16 vCPUs (AMD EPYC).", "r²SCAN single points that test a closed shell against spin-polarised states, in our DFT code, 3 runs (65 to 257 atoms): 37 to 347 s each on 16 vCPUs (AMD EPYC)."]}